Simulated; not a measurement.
{"formula": "CaZn(CO3)2", "space_group": "R-3", "property": "dielectric response", "method": {"name": "r²SCAN perturbation theory, at 0 K", "program": "dft", "known_error": "In our tests against measurements, in r²SCAN, electronic permittivities of main-group and closed-shell compounds were typically 4% too high (65 crystals), and static ones under 20 were 4% off (85, mostly measured at room temperature)."}, "notes": ["The indices and the reflectance, at normal incidence, hold well below the gap and above the vibrations, and the polarisability is by Clausius and Mossotti's relation. A single permittivity is a mean over directions, and the single index and the reflectance follow from the mean electronic permittivity. The principal indices are listed lowest first, and the birefringence is their spread.", "Tensors have x along a and y in the plane of a and b, and a Born tensor is that of the atom at its site's listed position, with a row for each direction of the field.", "The listed frequencies are harmonic, at Γ and transverse, with each degenerate set given once. Stability away from Γ wasn't calculated.", "The remaining notes are on the crystal's structure and ground state.", "The gap in r²SCAN is typically 20 to 30% too narrow, by our tests."], "values": {"static_permittivity": 9.3, "electronic_permittivity": 2.9, "ionic_permittivity": 6.4, "refractive_index": 1.7, "principal_refractive_indices": [1.569, 1.768, 1.768], "birefringence": 0.2, "reflectance_below_the_gap": 0.068, "electronic_polarisability_Å3_per_formula_unit": 9.93, "static_permittivity_tensor": [[9.94, 0, 0], [0, 9.94, 0], [0, 0, 8.03]], "electronic_permittivity_tensor": [[3.13, 0, 0], [0, 3.13, 0], [0, 0, 2.46]], "born_charges_e": [{"site": "Ca", "mean": 2.51, "tensor": [[2.47, 0.18, 0], [-0.18, 2.47, 0], [0, 0, 2.58]]}, {"site": "Zn", "mean": 2.47, "tensor": [[2.61, -0.25, 0], [0.25, 2.61, 0], [0, 0, 2.19]]}, {"site": "C", "mean": 2.3, "tensor": [[3.29, 0.16, 0], [-0.16, 3.29, 0], [0, 0, 0.33]]}, {"site": "O", "mean": -1.6, "tensor": [[-1.49, 0.49, 0.2], [0.58, -2.4, 0.1], [0.17, 0.08, -0.9]]}], "infrared_active_frequencies_cm-1": [133, 140, 189, 245, 299, 323, 722, 854, 1096, 1410], "permittivity_that_each_adds": [1.44, 1.84, 1.07, 0.01, 1.14, 0.38, 0.02, 0.03, 0.0, 0.47], "other_optical_frequencies_cm-1": [167, 226, 293, 364, 716, 861, 1098, 1425], "highest_polar_longitudinal_frequency_cm-1": 1568}, "measured": ["Measured: refractive index 1.75 (minrecordite, at 589 nm, in the basal plane)."], "structure": {"cell": {"a": 4.812, "c": 16.017}, "sites": [["Ca", "3a", 0, 0, 0], ["Zn", "3b", 0, 0, 0.5], ["C", "6c", 0, 0, 0.2423], ["O", "18f", 0.0275, 0.2799, 0.2436]], "relaxed_in": "r²SCAN", "starting_structure": "a calculated one from the Materials Project"}, "ground_state": {"method": "r²SCAN", "program": "dft", "energy_above_hull_meV_per_atom": 1, "magnetic_order": "none"}, "notes_on_the_results": {"notes": ["Of the 6.40 that the ions add to the mean permittivity, 1.84 comes from the vibration at 140 cm⁻¹ (kinetic energy 59% O, 23% Ca and 15% Zn), 1.44 from that at 133 cm⁻¹ (67% O, 17% Zn and 12% Ca) and 1.14 from that at 299 cm⁻¹ (63% O and 27% Ca). The polar vibrations' mean frequency, weighted by what each adds and taken over inverse squares, is 170 cm⁻¹.", "The lowest optical vibration's kinetic energy is 67% O, 17% Zn and 12% Ca, and the highest one's 75% C and 25% O.", "The structure's symmetry forbids piezoelectricity."]}, "run_times": {"this_property": ["r²SCAN DFPT Γ-point phonons, permittivity and Born charges with their ground state (10 atoms, 98 k-points, 98-point k-mesh for the density and further k-points of its own for the field's response): 14 s on 16 vCPUs (AMD EPYC)."]}}